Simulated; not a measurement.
{"formula": "KMgGaF6", "space_group": "Imma", "property": "relaxed structure and formation energy", "method": {"name": "r²SCAN", "program": "dft", "known_error": "On oxides and halides in our tests, it missed measured formation enthalpies by 0.07 eV per atom and volumes by 1% on average. Its competing phases and elements may have used any of our builds. Put on one zero, their energies agreed within 0.13 meV per atom in nine of ten, but about one magnetic run in fifty ended in another state."}, "notes": ["A learned potential took the relaxation's first steps, and DFT finished it. No distortion of lower symmetry was looked for, except any that an order of spins or orbitals brings, so the crystal may be unstable against one.", "The hull is built from a list of measured and predicted phases of these elements, in the same method. Most of those were relaxed by a learned potential and then loosely by DFT, which in a few left the potential's cell as it was.", "A label such as F1 counts that element's sites, in the structure's order.", "The formation energy is relative to bcc K, hcp Mg, α-Ga and F₂ molecules.", "Our list of phases has no other structure of this formula, so none was compared.", "The gap of a halide in r²SCAN is typically 25 to 35% too narrow, by our tests."], "structure": {"cell": {"a": 7.093, "b": 7.223, "c": 10.174}, "sites": [["K", "4e", 0, 0.25, 0.591], ["Mg", "4c", 0.25, 0.25, 0.25], ["Ga", "4a", 0, 0, 0], ["F", "4e", 0, 0.25, 0.3251], ["F", "4e", 0, 0.25, 0.9357], ["F", "16j", 0.1906, 0.051, 0.1214]], "relaxed_in": "r²SCAN", "before_relaxation": {"source": "a calculated one from the Alexandria database", "space_group": "Imma", "cell": {"a": 7.196, "b": 7.353, "c": 10.299}, "sites": [["K", "4e", 0, 0.25, 0.5947], ["Mg", "4c", 0.25, 0.25, 0.25], ["Ga", "4a", 0, 0, 0], ["F", "4e", 0, 0.25, 0.326], ["F", "4e", 0, 0.25, 0.9341], ["F", "16j", 0.1907, 0.0506, 0.1218]]}}, "values": {"formation_energy_eV_per_atom": -3.278, "energy_above_hull_meV_per_atom": 19, "cohesive_energy_eV_per_atom": 4.46, "band_gap_eV": 6.54, "gap_is_direct": false, "least_direct_gap_eV": 6.68, "density_g_per_cm3": 3.15, "volume_Å3_per_atom": 14.48, "magnetic_order": "none", "dimensions_of_bonding": 3, "is_polar": false, "nearest_neighbours_Å": {"Ga–F": 1.87, "Mg–F": 1.93, "K–F": 2.7}, "neighbours": {"K": "5 F (1 at 2.70 and 4 at 3.11 Å) [4 more F at 3.40 Å]", "Mg": "6 F (2 at 1.93 and 4 at 1.99 Å) [MgF₆ octahedron, angles 86 to 94°]", "Ga": "6 F (4 at 1.87 and 2 at 1.92 Å) [GaF₆ octahedron]", "F1": "2 Mg at 1.93 Å (133° apart) and 1 K at 2.70 Å", "F2": "2 Ga at 1.92 Å (140° apart)", "F3": "1 Ga at 1.87 Å, 1 Mg at 1.99 Å and 1 K at 3.11 Å"}, "shortest_distances_of_other_pairs_Å": {"Mg–Mg": 3.55, "Mg–Ga": 3.59, "Ga–Ga": 3.61, "K–Mg": 3.9}, "lowest_mixture_of_other_formulas": [{"formula": "KGaF4", "space_group": "Pnma", "share_of_atoms": 0.667, "formation_energy_eV_per_atom": -3.027, "structure_is_from": "the Materials Project"}, {"formula": "MgF2", "space_group": "P4_2/mnm", "share_of_atoms": 0.333, "formation_energy_eV_per_atom": -3.835, "structure_is_from": "the Materials Project"}], "energy_above_that_mixture_meV_per_atom": 19}, "notes_on_the_results": {"notes": ["Through its 6 F, Mg shares corners with 2 Mg (Mg–F–Mg 133°) and 4 Ga. Through its 6 F, Ga shares corners with 4 Mg and 2 Ga (Ga–F–Ga 140°). That count leaves out K.", "No moments survive from a start with parallel spins.", "The band gap is indirect, from a point near k = (0.58, 0, 0) to Γ. The least direct gap lies at Γ. Here k is in the reciprocal axes of the conventional cell."]}, "run_times": {"relaxation_and_ground_state": ["The learned potential PET-MAD, first guess at the structure, which DFT may not use (18 atoms): 19 s on 4 vCPUs (Intel Xeon).", "r²SCAN single point, 2 runs (18 atoms): 14 s (48 k-points, spin-polarised) and 17 s (144 k-points) on 4 vCPUs (Intel Xeon).", "r²SCAN relaxation (18 atoms, 48 k-points, 6 steps): 13 s on 16 vCPUs (AMD EPYC).", "r²SCAN single point with band energies (18 atoms, 48 k-points, bands at 55 k-points): 8 s on 16 vCPUs (Intel Xeon).", "r²SCAN single point with band energies (18 atoms, 48 k-points, bands at 11 k-points): 13 s on 4 vCPUs (Intel Xeon).", "Together these used 9.8 vCPU-minutes."]}}